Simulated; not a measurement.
{"material": "amorphous Ga₈Se₆₂S₃₀", "nominal_atomic_percent": {"Ga": 8.0, "S": 30.0, "Se": 62.0}, "how_its_cells_were_made": "A learned potential (a NEP) cooled 6 melts of about 100 atoms (starting temperature 1200 K) at 0.7 K/ps, under 0.3 GPa, and another, PET-MAD, annealed them. VASP, in r²SCAN+rVV10 without spin, then relaxed each glass's atoms and volume at 0 K. The melts were cooled under a load, which was chosen to bring six trial glasses near their measured densities. So fast a quench leaves more disorder than a real glass has, and the composition may really crystallise or unmix.", "cell": "Number 3 of 6. One cell's values scatter about the glass's.", "atoms_in_the_cell": {"Ga": 8, "S": 30, "Se": 62}, "structure": {"method": "A learned potential's quench, last relaxed in r²SCAN+rVV10 by our DFT code.", "cubic_cell_side_angstrom": 14.226, "positions_angstrom": {"Ga": [[11.83, 1.76, 2.75], [10.22, 0.31, 5.63], [1.17, 2.48, 3.55], [0.09, 2.68, 0.31], [12.91, 2.77, 6.22], [11.03, 12.45, 2.77], [12.69, 0.1, 8.46], [13.72, 13.73, 4.94]], "S": [[5.49, 11.98, 3.28], [4.38, 2.72, 11.55], [10.31, 2.03, 1.09], [12.0, 13.34, 6.46], [2.24, 2.69, 8.92], [13.7, 4.84, 5.71], [2.46, 4.35, 3.74], [0.66, 6.72, 10.39], [0.65, 5.2, 7.36], [12.96, 1.14, 13.61], [5.92, 5.97, 5.08], [10.71, 10.41, 7.03], [0.64, 11.82, 5.16], [11.04, 2.34, 4.83], [12.16, 10.55, 3.55], [10.88, 5.56, 9.46], [13.52, 3.29, 2.41], [3.57, 0.86, 11.81], [10.62, 8.01, 0.08], [7.69, 2.25, 6.33], [2.23, 1.98, 0.58], [0.52, 1.46, 5.54], [10.42, 12.59, 0.61], [0.33, 4.5, 13.18], [2.12, 0.84, 2.31], [8.76, 0.75, 7.31], [4.46, 0.97, 5.48], [7.35, 1.09, 11.06], [14.15, 7.93, 14.09], [12.86, 13.9, 2.82]], "Se": [[10.33, 9.67, 12.86], [2.34, 7.86, 11.22], [5.84, 1.16, 0.11], [13.88, 1.44, 11.63], [1.77, 12.78, 0.04], [1.2, 7.82, 5.23], [9.16, 13.2, 4.0], [2.58, 4.08, 7.24], [4.86, 7.27, 0.07], [0.37, 8.42, 3.18], [6.96, 12.56, 9.39], [1.03, 6.86, 1.41], [9.22, 5.21, 5.24], [4.84, 12.14, 10.36], [4.41, 3.55, 3.14], [0.96, 11.53, 9.09], [7.44, 10.4, 8.53], [2.21, 11.74, 3.61], [0.36, 11.22, 11.32], [10.39, 7.71, 9.37], [6.35, 9.86, 13.72], [13.95, 8.03, 8.88], [12.01, 12.92, 10.29], [8.04, 4.5, 11.38], [7.81, 2.82, 9.77], [10.83, 8.37, 6.31], [2.41, 11.29, 12.59], [4.38, 6.79, 6.37], [3.96, 13.18, 6.23], [5.74, 9.37, 11.49], [12.26, 8.92, 10.22], [4.52, 3.87, 0.8], [10.71, 8.96, 3.82], [3.96, 14.22, 9.79], [9.74, 5.78, 2.99], [5.57, 13.15, 13.46], [4.25, 8.14, 2.21], [6.27, 5.49, 0.54], [7.14, 7.64, 10.76], [9.74, 12.63, 10.53], [7.52, 11.91, 13.28], [3.82, 7.51, 9.41], [5.62, 2.1, 7.01], [5.4, 6.04, 10.27], [9.19, 0.29, 11.93], [8.66, 11.14, 6.6], [13.56, 3.75, 11.34], [6.31, 8.48, 3.23], [12.26, 2.41, 8.44], [7.82, 6.92, 5.93], [11.79, 6.87, 3.2], [11.78, 11.33, 13.67], [8.46, 2.62, 2.16], [7.0, 0.8, 2.13], [3.34, 8.8, 5.54], [12.3, 6.75, 13.62], [0.85, 13.84, 8.67], [2.6, 3.81, 10.8], [1.11, 11.08, 1.62], [10.39, 4.7, 11.43], [5.72, 11.81, 5.54], [7.06, 10.66, 2.59]]}}, "density": {"method": "The volume that VASP's r²SCAN+rVV10 gave after the learned potential's quench.", "known_error": "It was about 4% under the measured density in 32 chalcogenide glasses and films.", "g_per_cm3": 3.7}, "thermal_conductivity": {"method": "Calculated by the harmonic theory of Allen and Feldman, in r²SCAN+rVV10 without spin, by our plane-wave PAW DFT code. That relaxed the cell's atoms again at its volume, to 0.003 eV/Å, and found its force constants by perturbation theory, at 420 eV and Γ. They were interpolated to 4×4×4 wavevectors. The long-ranged forces of the Born charges are left out in this cell, where the filled and empty levels at that k-point, which may be a defect's, lie within 0.5 eV, and the levels there are smeared by 0.05 eV. A mode's diffusivity sums its couplings to the others by the heat flux, and we gave that sum's delta function a Gaussian's standard deviation of 0.42 meV, which is four spacings of the lower half of the modes. The modes have Bose–Einstein statistics, and the structure is frozen at every temperature. Anharmonicity, the long free paths of sound waves, any electrons' heat and a film's interfaces are left out.", "known_error": "It usually reads low, and it failed its check on changes. For about 35 chalcogenide glasses and films at room temperature, it gave a median of about 0.75 of the measured value, and 0.6 to 1.15 for eight in ten. Most bulk selenides read about 0.7, as did Ge₂Sb₂Te₅, the best-measured film, while one laboratory's films and two Te-rich glasses mostly read high. It followed the changes among bulk Ge–Ga–Se glasses, but among like tellurides it did worse than assuming none. Other temperatures are unchecked, and many such glasses soften or crystallise below 600 K.", "at_300_k_w_per_m_k": 0.141, "along_x_y_and_z_at_300_k_w_per_m_k": [0.15, 0.139, 0.134], "by_temperature_w_per_m_k": {"100 K": 0.13, "150 K": 0.136, "200 K": 0.139, "250 K": 0.14, "300 K": 0.141, "400 K": 0.142, "500 K": 0.142, "600 K": 0.143}}, "run_times": ["r²SCAN+rVV10 relaxation, perturbation theory and Allen–Feldman sums in our DFT code (100 atoms): 3,132 s on 16 vCPUs (AMD EPYC)."]}